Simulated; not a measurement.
{"material": "amorphous Zn₅₇Ga₂₂Sn₁₂In₉ oxide", "family": "amorphous oxide semiconductors", "design": {"base": "Zn", "second": "Sn", "second_percent": 12, "third": "Ga", "third_percent": 22, "fourth": "In", "fourth_percent": 9}, "nominal_atomic_percent": {"Ga": 9.67, "In": 3.96, "O": 56.04, "Sn": 5.27, "Zn": 25.05}, "method": "One cell of this glass, which learned potentials quenched from the melt and DFT then relaxed. One cell's values scatter about the glass's. Springs kept the hot anions from pairing. So fast a quench leaves more disorder than a real glass has, and the composition may really crystallise or unmix. VASP then calculated the cells in r²SCAN+rVV10 at one k-point, without spin. A cell counts as relaxed if no force is over 0.15 eV/Å. A learned potential proposes how the ions follow a strain or a field, and directions in which it slides are pinned. That can leave one cell's modulus a fifth too high. The moduli are Voigt's averages, an upper bound. Neighbours are counted within 1.32 times the cation's usual distance to its three nearest anions, and their means are over the cations. The mean bond length averages each kind of bond's median. The formation energy is from the elements' crystals and molecules, whose runs had their own cutoff and k-meshes, with no correction. The electrons' responses are plain r²SCAN's. ε∞ is from our DFT code, by perturbation theory on a 3×3×3 mesh, with the cells as VASP had relaxed them. The ions' part of κ is VASP's, with Born charges from a finite field at one k-point. The spectrum is VASP's, of independent electrons on a 3×3×3 mesh, with the empty bands raised by HSE06's shift. Tauc's line is fitted where α is 30,000 to 200,000 per cm, and no gap is given where it ends well below the cells' lowest transitions. The index is at 633 nm, from our DFT code's ε∞, with that spectrum's dispersion.", "check_against_measurements": {"summary": "Against measurements on dense films and bulk glasses of oxides and oxynitrides, this method's mean error, and its root-mean-square error in a change, were: density 1% low and 5% (45 cases); Young's modulus 18% low and 21% (29 cases); index 1% high and 3% (34 cases); dielectric constant κ 3% low and 37% (76 cases); Tauc gap 13% low and 23% (31 cases, and 1 with no value). Over amorphous materials of all sorts, they were 1% high and 2% for 50 bond lengths, and 1% high and 13% for 53 coordination numbers. No formation energy or thermal conductivity was compared. Those cases had ε∞ from VASP's finite field at one k-point, so the index and κ with our DFT code's ε∞ haven't been compared with measurements.", "properties": {"density": {"bar": "met", "least_change_taken_as_resolved": "12%"}, "Young's modulus": {"bar": "missed, with an error in a change of 21% (23% among films), against a bar of 11% and 64% for predicting no change", "least_change_taken_as_resolved": "26%"}, "refractive index": {"bar": "missed, with an error in a change of 4.1% among films, against a bar of 3.5% and 19% for predicting no change", "least_change_taken_as_resolved": "7%"}, "dielectric constant κ": {"bar": "missed, with an error in a change of 37% (45% among films), against a bar of 15% and 90% for predicting no change", "least_change_taken_as_resolved": "57%"}, "mean bond length": {"bar": "missed, with an error in a change of 2.7% among films, against a bar of 2% and 22% for predicting no change", "least_change_taken_as_resolved": "4%"}, "mean coordination number": {"bar": "missed, with an error in a change of 13% (15% among films), against a bar of 10% and 69% for predicting no change", "least_change_taken_as_resolved": "17%"}}}, "atoms_in_the_cell": {"Ga": 10, "In": 4, "O": 57, "Sn": 5, "Zn": 26}, "density_g_per_cm3": 6.029, "youngs_modulus_gpa": 116.213, "mean_coordination": 4.711, "mean_bond_length_angstrom": 2.007, "formation_energy_ev_per_atom": -1.741, "static_dielectric_constant": 16.088, "refractive_index": 2.111, "bulk_modulus_gpa": 109.774, "shear_modulus_gpa": 43.902, "electronic_dielectric_constant": 4.23, "hse06_gap_between_levels_at_gamma_ev": 2.501, "failures": [], "structure_from_the_learned_potential": {"cubic_cell_side_angstrom": 10.652, "positions_angstrom": {"Ga": [[7.899, 3.327, 0.685], [9.765, 8.676, 9.967], [2.211, 7.743, 7.49], [4.304, 7.275, 2.218], [2.687, 2.077, 7.537], [10.326, 2.384, 5.506], [9.694, 10.256, 3.821], [4.559, 7.773, 9.504], [7.678, 0.947, 6.573], [4.104, 8.643, 5.215]], "In": [[0.689, 5.179, 6.938], [7.522, 2.669, 4.092], [1.531, 7.461, 3.904], [7.134, 8.444, 1.391]], "O": [[4.744, 5.932, 9.579], [7.193, 5.083, 7.602], [5.678, 2.02, 3.265], [1.974, 6.68, 5.871], [1.786, 3.317, 8.662], [10.512, 7.504, 0.472], [9.062, 2.266, 6.879], [8.348, 9.076, 3.074], [8.353, 9.709, 0.073], [10.551, 8.685, 4.504], [5.824, 0.658, 10.642], [8.142, 0.513, 4.699], [4.222, 4.13, 4.935], [8.322, 1.725, 1.564], [8.859, 6.087, 2.948], [1.162, 5.576, 3.176], [1.183, 3.367, 5.924], [8.612, 10.294, 7.578], [6.961, 4.624, 4.814], [9.431, 4.333, 0.629], [7.949, 7.741, 5.873], [6.33, 0.84, 8.024], [6.41, 2.176, 5.873], [4.968, 8.225, 0.588], [2.751, 8.331, 9.336], [9.933, 5.718, 5.548], [9.534, 3.076, 4.007], [9.53, 2.053, 9.642], [5.811, 8.754, 8.532], [2.145, 5.993, 8.261], [0.034, 10.561, 2.249], [4.349, 3.388, 7.877], [5.871, 9.961, 2.377], [2.912, 3.03, 2.725], [2.782, 0.127, 0.817], [0.186, 0.69, 4.968], [2.465, 7.953, 1.834], [3.21, 9.294, 6.796], [0.833, 2.274, 0.685], [2.51, 9.594, 4.245], [9.943, 4.703, 8.537], [0.707, 8.851, 7.134], [7.461, 6.588, 0.178], [6.121, 7.256, 2.789], [3.742, 7.294, 4.003], [4.683, 7.212, 6.456], [5.425, 9.95, 5.418], [6.674, 4.152, 1.815], [9.09, 7.704, 8.596], [4.221, 5.45, 1.802], [1.257, 0.819, 7.598], [4.02, 3.146, 10.571], [3.668, 0.854, 8.692], [3.136, 1.394, 5.781], [6.955, 3.268, 9.725], [1.756, 5.066, 0.095], [0.199, 10.225, 9.905]], "Sn": [[3.251, 4.613, 9.302], [5.289, 2.096, 9.336], [1.606, 10.316, 5.94], [0.235, 3.695, 10.027], [9.976, 0.87, 0.656]], "Zn": [[1.879, 9.846, 2.285], [6.509, 1.019, 1.792], [2.185, 10.353, 9.534], [6.408, 7.745, 6.926], [7.192, 10.15, 9.212], [2.739, 2.058, 1.066], [4.797, 10.262, 7.533], [5.826, 5.413, 0.511], [8.321, 3.512, 8.237], [5.692, 3.988, 6.36], [9.272, 6.203, 1.086], [4.537, 10.112, 0.947], [4.916, 1.238, 4.943], [2.346, 4.774, 1.97], [4.789, 3.792, 2.928], [8.123, 5.641, 6.014], [3.752, 5.866, 5.422], [6.815, 9.691, 4.098], [1.711, 7.167, 0.189], [9.0, 7.533, 4.179], [8.026, 6.184, 8.989], [10.169, 4.856, 3.749], [6.973, 5.636, 3.192], [9.453, 8.566, 6.883], [10.086, 0.782, 8.22], [2.593, 3.035, 4.624]]}}, "structure_relaxed_by_dft": {"cubic_cell_side_angstrom": 10.63, "positions_angstrom": {"Ga": [[7.881, 3.32, 0.691], [9.755, 8.668, 9.921], [2.204, 7.735, 7.491], [4.301, 7.261, 2.22], [2.67, 2.093, 7.498], [10.309, 2.381, 5.501], [9.672, 10.237, 3.806], [4.563, 7.758, 9.476], [7.654, 0.941, 6.545], [4.113, 8.61, 5.222]], "In": [[0.682, 5.181, 6.93], [7.5, 2.665, 4.06], [1.538, 7.448, 3.904], [7.122, 8.431, 1.379]], "O": [[4.731, 5.913, 9.553], [7.157, 5.093, 7.586], [5.651, 2.017, 3.246], [1.967, 6.669, 5.869], [1.758, 3.32, 8.646], [10.502, 7.503, 0.465], [9.033, 2.273, 6.864], [8.35, 9.037, 3.045], [8.356, 9.717, 0.078], [10.538, 8.671, 4.512], [5.803, 0.651, 10.622], [8.124, 0.506, 4.673], [4.211, 4.107, 4.921], [8.306, 1.722, 1.584], [8.842, 6.064, 2.941], [1.158, 5.573, 3.169], [1.194, 3.362, 5.934], [8.595, 10.267, 7.55], [6.949, 4.61, 4.799], [9.413, 4.334, 0.635], [7.916, 7.738, 5.835], [6.326, 0.861, 8.015], [6.388, 2.169, 5.841], [4.977, 8.198, 0.589], [2.75, 8.324, 9.332], [9.913, 5.722, 5.538], [9.516, 3.062, 3.993], [9.477, 2.055, 9.619], [5.816, 8.75, 8.512], [2.118, 5.99, 8.268], [0.042, 10.54, 2.24], [4.314, 3.386, 7.853], [5.857, 9.937, 2.385], [2.892, 3.019, 2.715], [2.776, 0.126, 0.811], [0.192, 0.693, 4.954], [2.468, 7.939, 1.839], [3.205, 9.276, 6.786], [0.817, 2.255, 0.674], [2.514, 9.576, 4.231], [9.889, 4.716, 8.528], [0.702, 8.843, 7.133], [7.453, 6.581, 0.177], [6.115, 7.269, 2.81], [3.743, 7.259, 4.011], [4.674, 7.177, 6.481], [5.429, 9.926, 5.421], [6.661, 4.145, 1.833], [9.065, 7.694, 8.556], [4.218, 5.437, 1.785], [1.245, 0.833, 7.57], [4.006, 3.143, 10.553], [3.657, 0.858, 8.659], [3.122, 1.377, 5.749], [6.912, 3.283, 9.715], [1.74, 5.057, 0.098], [0.209, 10.218, 9.87]], "Sn": [[3.235, 4.605, 9.287], [5.265, 2.088, 9.318], [1.608, 10.299, 5.926], [0.223, 3.688, 10.007], [9.936, 0.852, 0.649]], "Zn": [[1.882, 9.838, 2.29], [6.487, 1.015, 1.786], [2.19, 10.342, 9.509], [6.418, 7.67, 6.955], [7.19, 10.136, 9.186], [2.726, 2.05, 1.06], [4.803, 10.247, 7.51], [5.823, 5.393, 0.496], [8.275, 3.491, 8.227], [5.677, 3.972, 6.35], [9.267, 6.206, 1.091], [4.524, 10.08, 0.954], [4.899, 1.215, 4.907], [2.337, 4.764, 1.963], [4.775, 3.787, 2.91], [8.103, 5.622, 5.997], [3.751, 5.838, 5.428], [6.815, 9.625, 4.097], [1.724, 7.159, 0.185], [9.002, 7.5, 4.17], [8.09, 6.124, 8.991], [10.153, 4.836, 3.736], [6.952, 5.639, 3.19], [9.434, 8.544, 6.834], [10.062, 0.781, 8.199], [2.579, 3.02, 4.604]]}}, "run_times": ["r²SCAN response to a field in our DFT code, 4 runs (100 to 105 atoms): 27 to 35 s each on one H100."]}